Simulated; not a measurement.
{"formula": "HoVO4", "space_group": "I4_1/amd", "property": "large polarons", "method": {"name": "r²SCAN, by Fröhlich's model and Feynman's solution of it, from the band masses, the Born charges and the vibrations at Γ", "program": "our DFT code", "known_error": "In our tests on six simple semiconductors and halides, the electrons' coupling lay within 20% of the value that follows from measurements in five (listed by Devreese, arXiv:cond-mat/0004497) and was half of it in CuCl (whose measured phonon we took from memory), and holes, edges of d or f bands and compounds of Pb, Bi or Po weren't tested; none of those tests used our PAW files with 4f in the core."}, "notes": ["With 4f held in the core, the band edges are those of the other electrons, and the real crystal may have a 4f level between them.", "Masses are in electron masses, at the polar phonons' energy from each band edge, and α is the Fröhlich coupling. The model leaves out short-range forces, which can trap a carrier whatever its α.", "The remaining notes are on the crystal's structure and ground state.", "Ho is calculated as trivalent, with its 4f electrons held in the core, so their moment and levels are left out. Its PAW file is pslibrary's, regenerated with an added f projector that was set by agreement with VASP.", "The gap in r²SCAN is usually too narrow, but the 4f levels that are left out, above all Pr's and Tb's, can really lie inside a wide gap, and make the real one narrower still."], "caution": "Some of these results are doubtful; see the notes after them.", "structure": {"origin_choice": 2, "cell": {"a": 7.09, "c": 6.25}, "sites": [["Ho", "4a", 0, 0.75, 0.125], ["V", "4b", 0, 0.25, 0.375], ["O", "16h", 0, 0.0653, 0.2001]], "relaxed_in": "r²SCAN", "starting_structure": "a measured one from the Crystallography Open Database"}, "values": {"electron_frohlich_coupling": 2.7, "electron_polaron_binding_meV": 173, "electron_polaron_mass_m_e": 2.1, "hole_frohlich_coupling": 5.64, "hole_polaron_binding_meV": null, "hole_polaron_mass_m_e": null, "mean_longitudinal_polar_phonon_meV": 62}, "ground_state": {"method": "r²SCAN", "program": "our DFT code", "energy_above_hull_meV_per_atom": 0, "magnetic_order_without_4f_moments": "none"}, "notes_on_the_results": {"notes": ["ε∞ is 4.00 and ε₀ is 11.1, and 1/ε∞ − 1/ε₀, as a mean over directions, is 0.158. The longitudinal polar modes that screen most lie between 30 and 119 meV. One mean stands for them only roughly.", "Electrons, at Γ: the conductivity mass is 1.2, and α uses ⟨√m⟩² = 1.2. Summed over the polar modes, α is 2.70, and with a mean phonon of 62 meV the length √(ħ/2mω) is 7.2 Å. The polaron is bound by 173 meV, and its mass is 2.1.", "Holes, at Γ: the conductivity mass is 4.5, and α uses ⟨√m⟩² = 5.3. Summed over the polar modes, α is 5.64, and with a mean phonon of 62 meV the length √(ħ/2mω) is 3.4 Å. The polaron is bound by 387 meV, and its mass is 74. With the band's anisotropy, the coupling is taken to add to the polaron's mass as α = 7.16 would in a round band. By direction and band, the masses run from about 2.8 to 15 or more, so one mass stands for them only roughly. The polaron's binding and mass count as no value, since so strongly coupled a carrier may well trap itself and hop, which a large polaron's model doesn't describe.", "The remaining notes are on the crystal's structure and ground state.", "Only estimates put some other structures of this formula higher, so one may still be lower. They rest partly on a stored DFT result in our DFT code's r²SCAN+rVV10, shifted by a fit to the scale of our DFT code's r²SCAN, and partly on structures that a learned potential relaxed, and DFT didn't."]}, "run_times": {"this_property": ["Our DFT code, r²SCAN DFPT Γ-point phonons, permittivity and Born charges with their ground state (12 atoms, 4×4×4 k-mesh): 1.8 min on 16 vCPUs (AMD EPYC).", "Our DFT code, r²SCAN single point with band energies (12 atoms, 4×4×4 k-mesh, bands at 49 k-points): 13 s on 4 vCPUs (AMD EPYC).", "Together these used 30 vCPU-minutes."]}}